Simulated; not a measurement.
{"formula": "GaSe2", "space_group": "P-1", "property": "infrared spectrum", "method": {"name": "r²SCAN+rVV10, from the harmonic vibrations at Γ and the Born charges, with the response to a field in r²SCAN", "program": "dft", "known_error": "In our tests of r²SCAN on 200 measured infrared and Raman lines of 41 crystals, half of the frequencies were within 1.6% and nine in ten within 7%, soft ones worst, but no intensity was compared with a measurement."}, "notes": ["By symmetry, the optical modes are 9Ag, seen in Raman spectra alone; and 6Au, seen in infrared spectra alone.", "Only a few kinds of bond are examined in naming a mode's motion, so it may also stretch others.", "The lines are at their harmonic, transverse frequencies. Stability away from Γ wasn't calculated. Intensities are areas, averaged over directions and for a mole of the formula as it's written. A relative one has the largest as 100, and is null where symmetry forbids the line. Only the main shares of the kinetic energy are given."], "caution": "The crystal's structure or ground state is in some doubt; see the notes after the results.", "structure": {"cell": {"a": 3.851, "b": 5.271, "c": 7.83, "alpha": 100.43, "beta": 96.9, "gamma": 96.34}, "sites": [["Ga", "2i", 0.2134, 0.5027, 0.3329], ["Se", "2i", 0.1622, 0.6969, 0.0879], ["Se", "2i", 0.3184, 0.779, 0.6308]], "relaxed_in": "r²SCAN+rVV10", "starting_structure": "a calculated one from the Alexandria database"}, "values": {"infrared_active_lines": 6, "strongest_line_cm-1": 187, "its_intensity_km_per_mol": 184, "total_intensity_km_per_mol": 461, "highest_polar_longitudinal_frequency_cm-1": 308, "lines": [{"frequency_cm-1": 41, "symmetry": "Au", "relative_intensity": 3, "raman_active": false, "kinetic_energy": "Se 81%, Ga 19%"}, {"frequency_cm-1": 63, "symmetry": "Ag", "relative_intensity": null, "raman_active": true, "kinetic_energy": "Se 60%, Ga 40%"}, {"frequency_cm-1": 85, "symmetry": "Ag", "relative_intensity": null, "raman_active": true, "kinetic_energy": "Se 83%, Ga 17%"}, {"frequency_cm-1": 87, "symmetry": "Au", "relative_intensity": 0, "raman_active": false, "kinetic_energy": "Se 87%"}, {"frequency_cm-1": 93, "symmetry": "Ag", "relative_intensity": null, "raman_active": true, "kinetic_energy": "Se 59%, Ga 41%"}, {"frequency_cm-1": 136, "symmetry": "Ag", "relative_intensity": null, "raman_active": true, "kinetic_energy": "Se 56%, Ga 44%"}, {"frequency_cm-1": 164, "symmetry": "Au", "relative_intensity": 18, "raman_active": false, "kinetic_energy": "Se 91%"}, {"frequency_cm-1": 181, "symmetry": "Ag", "relative_intensity": null, "raman_active": true, "kinetic_energy": "Se 57%, Ga 43%", "motion": "stretches Ga–Se"}, {"frequency_cm-1": 187, "symmetry": "Au", "relative_intensity": 100, "raman_active": false, "kinetic_energy": "Se 51%, Ga 49%", "motion": "stretches Ga–Se"}, {"frequency_cm-1": 196, "symmetry": "Ag", "relative_intensity": null, "raman_active": true, "kinetic_energy": "Se 54%, Ga 46%", "motion": "stretches Ga–Se"}, {"frequency_cm-1": 200, "symmetry": "Ag", "relative_intensity": null, "raman_active": true, "kinetic_energy": "Se 96%"}, {"frequency_cm-1": 246, "symmetry": "Au", "relative_intensity": 51, "raman_active": false, "kinetic_energy": "Ga 55%, Se 45%", "motion": "stretches Ga–Se"}, {"frequency_cm-1": 261, "symmetry": "Ag", "relative_intensity": null, "raman_active": true, "kinetic_energy": "Se 99%", "motion": "stretches Se–Se"}, {"frequency_cm-1": 282, "symmetry": "Au", "relative_intensity": 78, "raman_active": false, "kinetic_energy": "Ga 63%, Se 37%", "motion": "stretches Ga–Se"}, {"frequency_cm-1": 314, "symmetry": "Ag", "relative_intensity": null, "raman_active": true, "kinetic_energy": "Ga 64%, Se 36%", "motion": "stretches Ga–Se"}]}, "ground_state": {"method": "r²SCAN+rVV10", "program": "dft", "energy_above_hull_meV_per_atom": 89, "magnetic_order": "none"}, "notes_on_the_results": {"notes": ["The Born charges, as means over directions and each element's atoms, are 2.50 for Ga and −1.25 for Se. A line's dipole needn't follow from the mean Born charges, since their principal values run from 1.40 to 3.30 for Ga and from −2.58 to −0.11 for Se.", "The remaining notes are on the crystal's structure and ground state.", "At its size, the gap in r²SCAN+rVV10 is typically 20 to 40% too narrow, by our tests, and can be under half the real one."]}, "run_times": {"this_property": ["r²SCAN+rVV10 finite-difference Γ-point phonons with their ground state (6 atoms, 240 k-points): 93 s on 16 vCPUs (AMD EPYC).", "r²SCAN DFPT permittivity and Born charges with their ground state (6 atoms, 240 k-points, further k-points of its own for the field's response): 7.4 min on 4 vCPUs (Intel Xeon Platinum 8375C).", "Together these used 54 vCPU-minutes."]}}